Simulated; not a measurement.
{"formula": "KTh2Se6", "space_group": "Immm", "property": "relaxed structure and formation energy", "method": {"name": "r²SCAN+rVV10", "program": "our DFT code", "known_error": "On compounds with a large volume per atom in our tests, it missed measured formation enthalpies by 0.06 eV per atom and volumes by 1.7% on average. Its competing phases and elements may have used one too. Put on one zero, their energies agreed within 0.13 meV per atom in nine of ten, but about one magnetic run in fifty ended in another state."}, "notes": ["A learned potential took the relaxation's first steps, and DFT finished it. No distortion of lower symmetry was looked for, except any that an order of spins or orbitals brings, so the crystal may be unstable against one.", "The values with spin–orbit coupling rest on a further run, with no atom moved. All the others leave it out. In our tests on ThN and ThTe, the coupling raised the formation energy by 0.01 eV per atom in our DFT code, but by 0.06 and 0.03 in VASP.", "The hull is built from a list of measured and predicted phases of these elements, in the same method. Most of those were relaxed by a learned potential and then loosely by DFT, which in a few left the potential's cell as it was.", "In our tests the cohesive energies of Th to Cm missed by up to 1 eV per atom.", "The states at the Fermi level are averaged over about 0.1 eV.", "A label such as Se1 counts that element's sites, in the structure's order.", "The formation energy is relative to bcc K, fcc Th and trigonal Se.", "Thorium has no stable isotope, so this crystal is radioactive."], "values": {"formation_energy_eV_per_atom": -1.691, "energy_above_hull_meV_per_atom": 0, "cohesive_energy_eV_per_atom": 5.01, "band_gap_eV": 0.0, "states_at_fermi_level_per_eV_per_atom": 0.08, "unenhanced_sommerfeld_coefficient_mJ_per_K2_per_mol_of_atoms": 0.19, "density_g_per_cm3": 6.34, "volume_Å3_per_atom": 28.42, "magnetic_order": "none", "formation_energy_with_spin_orbit_eV_per_atom": -1.69, "band_gap_with_spin_orbit_eV": 0.0, "states_at_fermi_level_with_spin_orbit_per_eV_per_atom": 0.08, "dimensions_of_bonding": 3, "is_polar": false, "nearest_neighbours_Å": {"Se–Se": 2.73, "Th–Se": 2.97, "K–Se": 3.36}, "neighbours": {"K": "8 Se at 3.36 Å", "Th": "8 Se (2 at 2.97 and 6 at 3.00 Å)", "Se1": "4 Th (2 at 2.97 and 2 at 3.00 Å)", "Se2": "2 Se at 2.73 and 2.83 Å, 2 Th at 3.00 Å and 2 K at 3.36 Å"}, "lowest_mixture_of_other_formulas": [{"formula": "Th2Se5", "space_group": "Pbcn", "share_of_atoms": 0.648, "formation_energy_eV_per_atom": -1.8, "structure_is_from": "the Materials Project"}, {"formula": "K2ThSe3", "space_group": "C2/m", "share_of_atoms": 0.222, "formation_energy_eV_per_atom": -1.852, "structure_is_from": "Alexandria"}, {"formula": "K2Se5", "space_group": "C2/m", "share_of_atoms": 0.13, "formation_energy_eV_per_atom": -0.697, "structure_is_from": "Alexandria"}], "energy_above_that_mixture_meV_per_atom": -23}, "structure": {"cell": {"a": 4.214, "b": 5.564, "c": 21.825}, "sites": [["K", "2a", 0, 0, 0], ["Th", "4j", 0.5, 0, 0.3237], ["Se", "4i", 0, 0, 0.2275], ["Se", "8l", 0, 0.2456, 0.399]], "relaxed_in": "r²SCAN+rVV10", "before_relaxation": {"source": "a calculated one from the Materials Project", "space_group": "Immm", "cell": {"a": 4.235, "b": 5.581, "c": 22.129}, "sites": [["K", "2a", 0, 0, 0], ["Th", "4j", 0.5, 0, 0.323], ["Se", "4i", 0, 0, 0.2281], ["Se", "8l", 0, 0.2452, 0.3974]]}}, "notes_on_the_results": {"notes": ["Through its 8 Se, Th shares faces with 2 Th, edges with 4 Th, and corners with 2 Th. That count leaves out K.", "Another structure of this formula, one built by analogy with a form of KTh₂Te₆, in space group Amm2, lies 11 meV per atom above the crystal.", "The relaxed crystal is itself among the listed phases, one from the Materials Project, and the Materials Project or the COD lists a sample in its space group.", "No moments survive from a start with parallel spins."]}, "run_times": {"relaxation_and_ground_state": ["Our DFT code, r²SCAN+rVV10 single point, 2 runs (9 atoms): 10 s (200 k-points, light settings) and 17 s (40 k-points, spin-polarised) on 4 vCPUs.", "Our DFT code, r²SCAN+rVV10 single point, 2 runs (9 atoms): 7 s (200 k-points, spin-polarised, light settings) and 8 s (392 k-points) on 16 vCPUs (AMD EPYC).", "Our DFT code, r²SCAN+rVV10 relaxation, 2 runs (9 atoms): 11 s (160 k-points, 6 steps) and 14 s (392 k-points, 5 steps) on 16 vCPUs (AMD EPYC).", "Our DFT code, r²SCAN+rVV10 single point with band energies (9 atoms, 240 k-points, bands at 176 k-points): 16 s on 16 vCPUs (AMD EPYC).", "Our DFT code, r²SCAN+rVV10 single point with density of states (9 atoms, 144 k-points, 1,152-point k-mesh for the density of states): 13 s on 16 vCPUs (AMD EPYC).", "Our DFT code, r²SCAN+rVV10+SOC single point with density of states (9 atoms, 144 k-points, 1,152-point k-mesh for the density of states): 35 s on 16 vCPUs (AMD EPYC).", "Together these used 30 vCPU-minutes."]}}